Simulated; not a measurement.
{"formula": "Mg5ZnO6", "space_group": "C2/m", "property": "point defect", "of": {"defect": "interstitial O"}, "method": {"name": "r²SCAN supercell at one k-point, searched from several starting structures in PBEsol, corrected for its size, and set against HSE06's band edges", "program": "VASP 6.6.1, with our DFT code for the band edges and the permittivity, and pydefect 0.10.1 for the correction"}, "notes": ["Charges from +2 to −2 were calculated, in a supercell of 96 atoms whose images lie 10.3 Å apart. There, at one mean-value k-point, away from Γ, VASP relaxed 16 defect structures with PBEsol, and then, with r²SCAN, the best at each charge that the defect held. A relaxation stops, often at its first step in the second functional, once it is predicted to gain under 4 meV more in the first or 8 meV in the second, and that gain is counted. One that runs out of steps may have up to 50 meV left. The size correction (after Kumagai and Oba) uses a static permittivity of 11.3 to 11.4 by axis.", "O₂ is taken as no richer than at 1000 K and 1 bar, and all else is at 0 K.", "The remaining notes are on the crystal's structure and ground state.", "The gap in r²SCAN is typically 20 to 30% too narrow, by our tests."], "caution": "Some of these results are doubtful; see the notes after them.", "values": {"host_band_gap_eV": 5.5, "stable_charges": [1, 0, -2], "further_charges_may_be_stable": true, "transition_levels": [{"charges": "+1/0", "above_valence_band_eV": 0.85, "below_conduction_band_eV": 4.65}, {"charges": "0/-2", "above_valence_band_eV": 4.39, "below_conduction_band_eV": 1.11}], "formation_energy_with_fermi_level_at_valence_band_top_eV": {"+1": 2.78, "0": 3.63, "-1": 8.07, "-2": 12.41}, "formation_energy_with_fermi_level_in_mid_gap_eV": 3.63, "growth_for_these_energies": {"favours_the_defect": "most", "chemical_potentials_from_elements_at_0_K_eV": {"O": -1.1}, "in_equilibrium_with": ["the phases into which the crystal would decompose, in its place", "O₂ gas at 1000 K and 1 bar"]}, "opposite_growth": {"chemical_potentials_from_elements_at_0_K_eV": {"O": -3.27}, "in_equilibrium_with": ["the phases into which the crystal would decompose, in its place", "elemental Zn", "solid ZnO from the Materials Project"], "adds_to_formation_energy_eV": 2.17}, "unpaired_electrons": {"+1": 1, "0": 0, "-2": 0}, "capture_of_a_carrier": {"charge_before": -2, "captures": "hole", "zero_phonon_line_eV": 4.35, "relaxation_energy_eV": 2.03, "mean_phonon_energy_meV": 47, "huang_rhys_factor": 42.9, "classical_barrier_to_nonradiative_capture_eV": 0.66, "emission_peak_if_radiative_eV": 2.32, "emission_width_at_300_K_eV": 0.86}}, "structure": {"cell": {"a": 5.164, "b": 8.94, "c": 5.163, "beta": 109.51}, "sites": [["Mg", "2a", 0, 0, 0], ["Mg", "4g", 0, 0.3346, 0], ["Mg", "4h", 0, 0.1669, 0.5], ["Zn", "2d", 0, 0.5, 0.5], ["O", "4i", 0.2467, 0, 0.7535], ["O", "8j", 0.2472, 0.1687, 0.2479]], "relaxed_in": "r²SCAN", "starting_structure": "a calculated one from the Alexandria database"}, "ground_state": {"method": "r²SCAN", "program": "our DFT code", "energy_above_hull_meV_per_atom": 15, "magnetic_order": "none"}, "notes_on_the_results": {"notes": ["Aligned by the mean electrostatic potential, HSE06's valence-band top lies 0.93 eV below r²SCAN's, and its conduction-band bottom 0.13 eV above r²SCAN's, whose gap is 4.44 eV with the supercell's settings. Unless it is said below, a deep level stays put while those edges move, so its depth changes by that edge's shift.", "The level (0/−2) takes more than one electron at once, but there the charge −1 lies 0.04 eV higher, so near that a negative U isn't shown.", "At a charge of −2, it has 1 Zn at 1.80 Å and 3 Mg at 1.85 Å. At a charge of 0, it has 1 O at 1.44 Å, and one O atom has moved 0.8 Å away from it. At a charge of +1, with one unpaired electron and 54% of the atoms' spin on four O, it has 1 O at 1.40 Å, and one O atom has moved 0.7 Å away from it.", "These energies put the crystal 15 meV per atom above its competing phases of other formulas, which is within the functional's error, so it is taken as level with them, which narrows the chemical potentials' range or fixes them. From its element at 0 K, whatever else that would form, it costs 1.10 eV less.", "At a charge of −2 the defect can capture a hole from the valence-band top, which frees 4.35 eV. The atoms then move, by 3.8 amu^½ Å in mass-weighted distance, and give 2.03 eV to phonons, so the emission peaks at 2.32 eV. Of that relaxation, 0.50 eV is the correction for the cell's size, mostly for the ions' polarisation beyond it. The motion and its forces are only those within the cell. By the forces that set off that motion, the phonons' mean energy is 47 meV, and so the Huang–Rhys factor is 43. That makes the band 0.73 eV wide at half its height in the cold, and 0.86 eV at 300 K. The two states' parabolas cross 0.66 eV up, which is the classical barrier to capture without light. Any error in HSE06's gap passes into these energies. This capture is at the level (−1/−2), 4.35 eV above the valence-band top and 1.15 eV below the conduction-band bottom. That isn't among the levels above, since the state at a charge of −1 misses being stable by 0.04 eV where it comes nearest. In that state, with one unpaired electron and 89% of the atoms' spin on two O, it has 1 Zn at 1.82 Å, 3 Mg at 1.88 to 2.38 Å and 1 O at 1.91 Å, and one O atom has moved 0.8 Å away from it. Stiff modes rule the phonons' mean energy, so the Huang–Rhys factor is a lower bound. The hole is taken from its band's edge, though by this method it first traps itself in this crystal, by 0.55 eV, which would lower the zero-phonon line by as much. In our tests in GaN, this method's emission peaks were 0.15 to 0.9 eV too low.", "With the Fermi level at the valence-band top, the formation energy is 4.45 eV at a charge of +2. By these runs that charge is never stable, and in a larger cell the defect may not keep it.", "The level (+1/0) lies inside r²SCAN's own valence band, and would leave the gap if it moved with that edge to HSE06's. Each charge's spin was chosen at a k-point that splits degenerate levels, and in PBEsol unless another came close there, so a higher one may be the true one. Only its likeliest places were calculated, so a lower one may have been missed. Only the nearest neighbours are listed, so longer bonds may be left out. HSE06 often makes so wide a gap too narrow, by a few tenths of an eV or, in the widest, by over 2 eV, so levels may lie further from one edge or both than is given, and one just inside the true gap may be missed. The edges' error also passes into the formation energies of charged states, and of those with a shallow or localised carrier."], "on_the_method": {"known_error": "This sort of defect wasn't checked systematically, but donors' levels deeper than 0.1 eV were 0.4 eV from measured ones on average, and anion vacancies' 0.6 eV; formation energies were 0.5 eV off for Schottky and Frenkel pairs, nearly all in halides, and a like calculation of neutral oxygen vacancies was 0.8 eV off."}}, "run_times": {"this_property": ["Our DFT code, r²SCAN single point (12 atoms, 84 k-points): 6 s on 4 vCPUs (AMD EPYC).", "Our DFT code, HSE06 single point with band energies (12 atoms, 60 k-points, bands at 2 k-points): 35 s on 16 vCPUs (AMD EPYC).", "Our DFT code, r²SCAN single point with band energies (12 atoms, 192 k-points, bands at 4 k-points): 11 s on 4 vCPUs (AMD EPYC).", "Our DFT code, r²SCAN DFPT Γ-point phonons, permittivity and Born charges with their ground state (12 atoms, 84 k-points, further k-points of its own for the field's response): 22 s on 16 vCPUs (AMD EPYC).", "pydefect, finite-size charge corrections, 17 runs: 2 s each on 4 vCPUs, summing to 34 s.", "Its runs, timed or not, include those on the perfect crystal, and any on an element, but not those behind its hull of competing phases."]}}